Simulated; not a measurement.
{"formula": "Cd4Te3S", "space_group": "Pmn2_1", "property": "spin–orbit splittings at the band edges", "method": {"name": "r²SCAN with spin–orbit coupling", "program": "dft", "known_error": "In our tests on 11 semiconductors with no atom heavier than tellurium, r²SCAN's split-off energies were typically 5% under the measured ones (in Carrier and Wei, arXiv:cond-mat/0403409), while its gaps are usually too narrow, and its spin splittings have had only one test against measurement (Sakano et al., arXiv:1205.3005)."}, "notes": ["The bands, and so the gap, were made self-consistent with spin–orbit coupling, with no atom moved.", "The remaining notes are on the crystal's structure and ground state.", "The gap in r²SCAN+rVV10 is typically 20 to 30% too narrow, by our tests.", "With spin–orbit coupling a gap in r²SCAN+rVV10 is usually too narrow, so it needn't be nearer the real one than the gap without."], "caution": "The crystal's structure or ground state is in some doubt; see the notes after the results.", "values": {"r²SCAN_gap_without_the_coupling_eV": 1.26, "r²SCAN_gap_with_the_coupling_eV": 1.07, "valence_top_at": "Γ", "conduction_bottom_at": "Γ", "valence_spin_splitting_meV": 0, "valence_spin_splitting_coefficient_α_eV_Å": 0.1, "conduction_spin_splitting_meV": 0, "conduction_spin_splitting_coefficient_α_eV_Å": "under 0.05"}, "structure": {"cell": {"a": 8.967, "b": 7.758, "c": 7.35}, "sites": [["Cd", "2a", 0, 0.1373, 0], ["Cd", "2a", 0, 0.8262, 0.4629], ["Cd", "4b", 0.2339, 0.6756, 0.0019], ["Te", "2a", 0, 0.1593, 0.6167], ["Te", "4b", 0.248, 0.3298, 0.1184], ["S", "2a", 0, 0.8284, 0.1166]], "relaxed_in": "r²SCAN+rVV10", "starting_structure": "a calculated one from the Alexandria database"}, "ground_state": {"method": "r²SCAN+rVV10", "program": "dft", "energy_above_hull_meV_per_atom": 14, "magnetic_order": "none"}, "notes_on_the_results": {"notes": ["Without the coupling, the valence edge at Γ has three levels within 131 meV. With it, the second pair of levels there lies 78 meV lower than the first, and the third 550 meV lower. The closest fit to one threefold level has a split-off energy of 502 meV. That doesn't count as a value, since without the coupling another level lies 402 meV lower, and the coupling here may be strong enough to mingle the two.", "Without the coupling, the conduction edge isn't a threefold level that lies clear of the other bands, so it gets no split-off energy.", "Spins at the valence edge: the band's two branches lie within 1 meV of each other. Near Γ they part by 2αk, with a linear coefficient α of 0.10 eV Å along [1 0 0], under 0.05 along [0 1 0], and next to nothing at right angles to both. The spins keep mostly to one axis, along [0 1 0]. Their component along it makes up 93% of their squared length, with each direction of k weighted by its splitting squared. Rashba's pattern makes up 75% of the spins' squared length, with the same weights.", "Spins at the conduction edge: the band's two branches lie within 1 meV of each other. Near Γ they have no splitting that is linear in k, or one with a coefficient under 0.05 eV Å. The fit gives about 0.042, which is too small to be resolved here.", "The remaining notes are on the crystal's structure and ground state.", "The ground state's band edges weren't searched for again with spin–orbit coupling, so its gap with that may be too wide."]}, "run_times": {"this_property": ["r²SCAN single point, 2 runs (16 atoms): 22 s (3×3×3 k-mesh) and 55 s (96 k-points) on 4 vCPUs (AMD EPYC).", "r²SCAN single point with band energies (16 atoms, 3×3×3 k-mesh, bands at 57 k-points): 32 s on 16 vCPUs (AMD EPYC).", "r²SCAN single point with band energies (16 atoms, 3×3×3 k-mesh, bands at 4 k-points): 27 s on 4 vCPUs (AMD EPYC).", "r²SCAN+SOC single point with band energies (16 atoms, 3×3×3 k-mesh, with a search for the band edges over many further k-points): 3.0 min on 16 vCPUs (AMD EPYC).", "Together these used 64 vCPU-minutes."]}}